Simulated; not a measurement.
{"formula": "NaZnCl3", "space_group": "C2/c", "property": "effective masses", "method": {"name": "r²SCAN+rVV10 without spin–orbit coupling or phonons, as the bare bands' conductivity masses, averaged over each edge's carriers at 300 K", "program": "The DFT code and BoltzTraP2 26.3.1", "known_error": "We have no test on bands as narrow as its holes', whose masses depend strongly on the functional, and whose real carriers often hop as small polarons, while in our tests the electrons' masses of 12 semiconductors were 8% off HSE06's."}, "notes": ["A carrier's mass is the harmonic mean over directions.", "The distance to the next band is the least at one k-point, among the states within 0.1 eV of the edge.", "The remaining notes are on the crystal's structure and ground state.", "The gap of a halide in r²SCAN+rVV10 is typically 25 to 35% too narrow, by our tests."], "values": {"electron_mass_mₑ": 0.47, "electron_masses_by_direction_mₑ": {"at 12° from a": 0.44, "at 12° from the normal to the ab plane": 0.48, "along b": 0.5}, "electron_density_of_states_mass_mₑ": 0.46, "effective_density_of_conduction_states_at_300_K_per_cm3": 7.9e+18, "conduction_bottom_at": "Γ", "distance_to_the_next_conduction_band_eV": 1.03, "hole_mass_mₑ": 9.5, "hole_masses_by_direction_mₑ": {"along a": 5.2, "along b": 12, "normal to the ab plane": 24}, "hole_density_of_states_mass_mₑ": 11, "effective_density_of_valence_states_at_300_K_per_cm3": 9.7e+20, "valence_top_at": "Γ", "distance_to_the_next_valence_band_eV": 0.0}, "structure": {"cell": {"a": 13.899, "b": 11.838, "c": 6.718, "beta": 115.52}, "sites": [["Na", "4e", 0, 0.1015, 0.25], ["Na", "4e", 0, 0.7475, 0.25], ["Zn", "8f", 0.204, 0.4164, 0.1497], ["Cl", "8f", 0.1176, 0.0781, 0.6932], ["Cl", "8f", 0.1311, 0.2562, 0.1911], ["Cl", "8f", 0.1388, 0.4323, 0.7691]], "relaxed_in": "r²SCAN+rVV10", "starting_structure": "a calculated one from the Alexandria database"}, "ground_state": {"method": "r²SCAN+rVV10", "program": "dft", "energy_above_hull_meV_per_atom": 32, "magnetic_order": "none"}, "run_times": {"this_property": ["r²SCAN+rVV10 single point with band energies, 5 runs (20 atoms, 24 k-points): from 9 s (bands at 35 k-points) to 28 s (bands at 320 k-points) on 16 vCPUs (AMD EPYC), summing to 1.8 min.", "BoltzTraP2, band interpolation and Boltzmann transport (20 atoms, 10 bands, 368 irreducible k-points): 6 s on 4 vCPUs (AMD EPYC).", "Together these used 28 vCPU-minutes."]}}